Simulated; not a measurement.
{"formula": "Sm2Rh3Ge5", "space_group": "Ibam", "property": "relaxed structure and formation energy", "method": {"name": "r²SCAN", "program": "our DFT code", "known_error": "On compounds of trivalent lanthanides with 4f in the core in our tests, it missed measured volumes by 1.5% and five formation enthalpies by 0.1 eV per atom on average. Its competing phases and elements may have used any of our builds. Put on one zero, their energies agreed within 0.13 meV per atom in nine of ten, but about one magnetic run in fifty ended in another state."}, "notes": ["A learned potential took the relaxation's first steps, and DFT finished it. No distortion of lower symmetry was looked for, except any that an order of spins or orbitals brings, so the crystal may be unstable against one.", "The hull is built from a list of measured and predicted phases of these elements, in the same method. Most of those were relaxed by a learned potential and then loosely by DFT, which in a few left the potential's cell as it was.", "The states at the Fermi level are averaged over about 0.1 eV.", "A label such as Rh1 counts that element's sites, in the structure's order.", "The formation energy is relative to rhombohedral Sm, fcc Rh and diamond Ge.", "Sm is calculated as trivalent, with its 4f electrons held in the core, so their moment and levels are left out. Its PAW file is pslibrary's, regenerated with an added f projector that was set by agreement with VASP.", "Holding 4f in the core leaves false steps in formation energy from one lanthanide to the next. The energy above the hull mostly cancels these steps. A frozen 4f shell overstates the lanthanides' contraction."], "caution": "Some of these results are doubtful; see the notes after them.", "values": {"formation_energy_eV_per_atom": -0.871, "energy_above_hull_meV_per_atom": 0, "band_gap_eV": 0.0, "states_at_fermi_level_per_eV_per_atom": 0.43, "unenhanced_sommerfeld_coefficient_mJ_per_K2_per_mol_of_atoms": 1.01, "density_g_per_cm3": 8.95, "volume_Å3_per_atom": 18.05, "magnetic_order_without_4f_moments": "antiferromagnetic", "kind_of_order_is_decided_in_this_method": false, "net_moment_without_4f_moments_μB_per_formula_unit": 0.0, "dimensions_of_bonding": 3, "is_polar": false, "nearest_neighbours_Å": {"Rh–Ge": 2.39, "Sm–Ge": 2.99}, "neighbours": {"Sm": "10 Ge at 2.99 to 3.28 Å and 7 Rh at 3.15 to 3.51 Å", "Rh1": "6 Ge (4 at 2.50 and 2 at 2.65 Å), 2 Rh at 3.00 Å and 4 Sm at 3.49 Å", "Rh2": "5 Ge (1 at 2.39, 2 at 2.47 and 2 at 2.50 Å) and 4 Sm (1 at 3.15, 2 at 3.25 and 1 at 3.39 Å)", "Ge1": "4 Rh at 2.50 Å, 2 Ge at 3.00 Å and 4 Sm at 3.19 Å", "Ge2": "3 Rh (2 at 2.47 and 1 at 2.65 Å), 2 Ge at 2.65 Å and 4 Sm (2 at 3.26 and 2 at 3.28 Å) [2 more Ge at 3.00 Å]", "Ge3": "3 Rh (1 at 2.39 and 2 at 2.50 Å), 2 Ge at 2.65 Å and 4 Sm (1 at 2.99, 2 at 3.22 and 1 at 3.27 Å)"}, "lowest_mixture_of_other_formulas": [{"formula": "SmRhGe3", "space_group": "I4mm", "share_of_atoms": 0.5, "formation_energy_eV_per_atom": -0.714, "structure_is_by_analogy": true}, {"formula": "SmRh2Ge2", "space_group": "I4/mmm", "share_of_atoms": 0.5, "formation_energy_eV_per_atom": -0.972, "structure_is_from": "the Materials Project"}], "energy_above_that_mixture_meV_per_atom": -28}, "structure": {"cell": {"a": 10.063, "b": 11.947, "c": 6.006}, "sites": [["Sm", "8j", 0.2303, 0.3666, 0], ["Rh", "4a", 0, 0, 0.25], ["Rh", "8j", 0.1068, 0.6411, 0], ["Ge", "4b", 0.5, 0, 0.25], ["Ge", "8g", 0, 0.2222, 0.25], ["Ge", "8j", 0.1607, 0.0991, 0]], "relaxed_in": "r²SCAN", "before_relaxation": {"source": "a calculated one from the Materials Project", "space_group": "C2/c", "cell": {"a": 11.631, "b": 12.185, "c": 5.988, "beta": 119.44}, "sites": [["Sm", "8f", 0.2306, 0.1362, 0.2329], ["Rh", "4e", 0, 0.5015, 0.25], ["Rh", "8f", 0.1015, 0.1416, 0.6156], ["Ge", "4e", 0, 0.0069, 0.25], ["Ge", "4e", 0, 0.2774, 0.25], ["Ge", "4e", 0, 0.7135, 0.25], ["Ge", "8f", 0.1656, 0.403, 0.1665]]}}, "notes_on_the_results": {"notes": ["The crystal's relaxation began in space group C2/c with 20 atoms in the primitive cell, and ended within 0.03 Å of the higher symmetry of space group Ibam.", "No other structure of this formula was found to lie lower.", "The relaxed crystal is itself among the listed phases, one built by analogy with a form of Ce₂Rh₃Ge₅.", "The magnetic order is undecided, since the lowest states are too close to rank with confidence. DFT often gives a metal weak moments, outside its 4f shells, that the real one lacks, so this one's may not be real. In the real crystal, ordered 4f spins can induce such weak moments, and set their order."]}, "run_times": {"relaxation_and_ground_state": ["The learned potential PET-OMat, first guess at the structure, which DFT may not use (20 atoms): 9 s on 4 vCPUs (Intel Xeon).", "Our DFT code, r²SCAN single point (20 atoms, 32 k-points, spin-polarised): 41 s on 4 vCPUs (AMD EPYC).", "Our DFT code, r²SCAN single point, 12 runs (light settings): from 12 s (20 atoms, 90 k-points) to 2.5 min (80 atoms, 36 k-points, spin-polarised) on 16 vCPUs (AMD EPYC), summing to 12 min.", "Our DFT code, r²SCAN relaxation, 6 runs: from 38 s (20 atoms, 288 k-points, 3 steps) to 7.3 min (40 atoms, 72 k-points, spin-polarised, 9 steps) on 16 vCPUs (AMD EPYC), summing to 16 min.", "Our DFT code, r²SCAN single point with band energies (40 atoms, 144 k-points, bands at 197 k-points, spin-polarised): 7.1 min on 16 vCPUs (AMD EPYC).", "Together these used 9.4 vCPU-hours."]}}